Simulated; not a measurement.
{"formula": "InGaP2", "space_group": "R3m", "property": "point defect", "of": {"defect": "In vacancy"}, "method": {"name": "HSE06 supercell at one k-point, with the atoms held where r²SCAN left them after a search in PBEsol, and corrected for its size", "program": "VASP 6.6.1, with our DFT code for the band gap and the permittivities, and pydefect 0.10.1 for the correction", "known_error": "This sort of defect wasn't checked systematically, but donors' levels deeper than 0.1 eV were 0.3 eV from measured ones on average, and anion vacancies' 0.5 eV."}, "notes": ["Charges from +1 to −3 were calculated, in a supercell of 48 atoms whose images lie 10.6 Å apart. There, at one mean-value k-point, away from Γ, VASP relaxed 28 defect structures with PBEsol, and then, with r²SCAN, the best at each charge that the defect held. A relaxation stops, often at its first step in the second functional, once it is predicted to gain under 4 meV more in the first or 8 meV in the second, and that gain is counted. One that runs out of steps may have up to 50 meV left. The size correction (after Kumagai and Oba) uses a static permittivity of 12.2 to 12.4 by axis.", "At a charge of −1 or above, the vacancy's holes can bond the anions around it in many ways. So further starting structures brought those anions together, or moved one towards the empty site. The most promising new structures, if any, were also relaxed in r²SCAN, and count where it finds them clearly lower. A still lower one isn't ruled out."], "caution": "Some of these results are doubtful; see the notes after them.", "structure": {"cell": {"a": 4.014, "c": 19.761}, "sites": [["In", "3a", 0, 0, 0], ["Ga", "3a", 0, 0, 0.4997], ["P", "3a", 0, 0, 0.1293], ["P", "3a", 0, 0, 0.6187]], "relaxed_in": "r²SCAN", "starting_structure": "a calculated one from the Materials Project"}, "values": {"host_band_gap_eV": 1.49, "stable_charges": null, "transition_levels": [{"charges": "+1/-3", "above_valence_band_eV": null, "below_conduction_band_eV": null}]}, "ground_state": {"method": "r²SCAN", "program": "our DFT code", "energy_above_hull_meV_per_atom": 42, "magnetic_order": "none"}, "notes_on_the_results": {"notes": ["VASP then ran HSE06 on five of the defect's structures and on the perfect cell, with the atoms held. Those are the states that were stable in r²SCAN or might become so, and the hybrid hasn't tested any other charge. The valence-band top is the perfect cell's highest level, moved by r²SCAN's step from its k-point to the true top, and the gap of 1.5 eV is HSE06's by our DFT code.", "The study in r²SCAN has these doubts. The closed shell at a charge of −1 came out unstable beside a stable open one, from whose structure it wasn't started. So a lower form or spin of it may have been missed, and its energy and levels aren't settled. The hybrid ran only on its structures, so a level beside a charge of −1 isn't settled here either.", "As the Fermi level rises through the gap, the defect's charge seems to go from +1 to −3. (+1/−3) isn't settled, and came out 1.12 eV above the valence-band top and 0.37 eV below the conduction-band bottom. It takes more than one electron at once (negative U), and there the charge 0 lies 0.12 eV higher, −1 lies 0.42 eV higher and −2 lies 0.04 eV higher.", "Counting from the valence-band top, the study from r²SCAN's energies, in the same gap, has (+1/−2) at 1.04 eV; (−2/−3) at 1.14 eV. Not all of that study's levels are settled.", "At a charge of −3, its 4 nearest P (at first 2.50 to 2.55 Å away) move by 0.2 to 0.4 Å inwards. At a charge of +1, one P atom nearby moves 2.5 Å, into the empty site, and then has 3 P at 2.24 to 2.31 Å.", "No charge more positive than +1 was calculated, though one was stable low in the gap for most such vacancies that we took further, so a level may be missing. At a charge of +1 it has in effect become P on In's site beside a vacancy of P. No barrier to that change was calculated, so a plain vacancy may persist, with other levels. Only the nearest neighbours are listed, so longer bonds may be left out.", "The remaining notes are on the crystal's structure and ground state.", "Another structure of this formula, one from Alexandria in space group I-42d, lies 30 meV per atom below the crystal.", "At its size, the gap in r²SCAN is typically 20 to 40% too narrow, by our tests, and can be under half the real one."]}, "run_times": {"this_property": ["Our DFT code, r²SCAN single point (4 atoms, 108 k-points): 6 s on 4 vCPUs (AMD EPYC).", "Our DFT code, HSE06 single point with band energies (4 atoms, 196 k-points, bands at 1 k-point): 26 s on 16 vCPUs (AMD EPYC).", "Our DFT code, r²SCAN single point with band energies (4 atoms, 196 k-points, bands at 4 k-points): 5 s on 4 vCPUs (AMD EPYC).", "Our DFT code, r²SCAN DFPT Γ-point phonons, permittivity and Born charges with their ground state (4 atoms, 256 k-points, 864-point k-mesh for the density and further k-points of its own for the field's response): 25 s on 16 vCPUs (AMD EPYC).", "pydefect, finite-size charge corrections, 33 runs: 2 to 3 s each on 4 vCPUs, summing to 85 s.", "Its runs, timed or not, include those on the perfect crystal, and the semilocal search for the defect's structures."]}}